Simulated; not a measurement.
{"formula": "Y2Pd3Cu2", "space_group": "C2/m", "property": "Bader charges", "method": {"name": "r²SCAN, with Bader's analysis of the density", "program": "our DFT code", "known_error": "In our tests on over 100 crystals, our DFT code's and VASP's mean charges of an element differed by 0.01 e in the median, and by about 0.3 e at most, in perchlorates, where our DFT code's match a calculation with all the electrons."}, "notes": ["Sites are numbered by element in the order of the structure's list, and are given only where an element's atoms differ by 0.05 e or more.", "A Bader charge is not an oxidation state: in a salt it's usually smaller, and in an alloy it also counts how the atoms share the space.", "Our own script averages the atoms' charges, and gives any maximum of the density on a bond between two like atoms of a non-metal or metalloid to those atoms.", "Electrons between the atoms, as in an electride, count as an atom's unless the density has a maximum there."], "values": {"mean_charges_e": {"Y": 1.75, "Pd": -0.93, "Cu": -0.36}, "charges_of_unlike_sites_e": {"Pd1": -0.79, "Pd2": -1.0}, "mean_basin_volumes_Å3": {"Y": 14.9, "Pd": 21.4, "Cu": 15.6}}, "structure": {"cell": {"a": 9.59, "b": 4.288, "c": 6.342, "beta": 106.13}, "sites": [["Y", "4i", 0.3639, 0, 0.2301], ["Pd", "2a", 0, 0, 0], ["Pd", "4i", 0.3382, 0, 0.7581], ["Cu", "4i", 0.1043, 0, 0.4273]], "relaxed_in": "r²SCAN", "starting_structure": "a calculated one from the Alexandria database"}, "ground_state": {"method": "r²SCAN", "program": "our DFT code", "energy_above_hull_meV_per_atom": 63, "magnetic_order": "none"}, "run_times": {"this_property": ["Our DFT code, r²SCAN single point with Bader charges (7 atoms, 784 k-points): 16 s on 16 vCPUs (AMD EPYC)."]}}